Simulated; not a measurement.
{"property": "XPS core-level shifts at a defect", "host": "zinc-blende GaP", "formula": "GaP", "space_group": "F-43m", "defect": "Te on a site of P next to an interstitial H", "symbol": "Te_P–H_i(0)", "charge": 0, "series": ["Core-level shifts of Te in zinc-blende GaP", "Core-level shifts of the host's atoms around a guest on a site of P next to an interstitial H in zinc-blende GaP"], "method": "Every value is calculated by DFT, and not measured, in the plane-wave PAW program VASP 6.6.1. The cell has 216 sites, on a lattice from r²SCAN in our DFT code, with one mean-value k-point, a cutoff of 410 eV, a finer grid for the density than usual and the PAW files Ga_GW, H, P_GW and Te_GW. The Ga that gets a hole has Ga_d_GW instead, whose d shell is in the valence, both with the hole and without, but not in the relaxation or the table of atoms. The start is the lowest state of this charge in an earlier search of many sites, shapes and spins, in r²SCAN and HSE06. Its relaxation is in the meta-GGA r²SCAN, as a closed shell. That state's bonds, charges and core levels are used to choose at most three atoms, within 5.5 Å of the defect. On that structure, r²SCAN, the screened hybrid HSE06 and the GGA PBEsol give each one's binding energy as the difference of two total energies (ΔSCF), without and with a whole core hole. Its electron leaves the cell, the valence electrons relax, and the atoms and the other core electrons are held. The hole has no spin, and there is no spin–orbit coupling. Such an energy holds a constant of the PAW file, so only its shift is given, from a reference in the same supercell. Our own code aligns each cell with the perfect one by its far atoms' core levels, and takes out the potential of a charged defect's images, as Kumagai and Oba's point charges (Phys. Rev. B 89, 195205) in the crystal's calculated static permittivity. Bader charges are from critic2, with the smooth valence density summed in the whole density's basins, so they can differ from all-electron ones. The warm-ups start from neutral atoms' density, which in a charged cell draws a harmless warning from VASP's mixer (BRMIX).", "definitions": "A positive shift is to a higher binding energy. It's that between two peaks of one sample, with one Fermi level, in the limit of few defects. A defect that moves the Fermi level also moves all the peaks together, which isn't counted. A charged defect's own potential is counted, with no screening by free carriers or by a nearby defect of the other sign. The initial-state part is from the Kohn–Sham core level in the ground state, and the screening part is the rest, which is negative where the electrons screen the hole better than at the reference. The final state is the one that an SCF with a closed shell reached, and there are no satellites, widths or intensities. Few atoms lie beside a dilute defect, so a shift doesn't show that its peak could be seen. A small v is a vacancy.", "lab_check": "This method missed its lab check, whose mark was a mean miss of 25%. On 36 shifts of a host's atom with one or two known bonds changed, r²SCAN's mean miss was 0.63 eV, or 56% of the measured shifts' mean size (59% in HSE06 and 52% in PBEsol). Of the 34 that were measured at 0.3 eV or more, it gave 33 the right sign and 1 almost no shift, but it gave the smaller shift of Si–H in silicon the wrong sign. All are lines of O, C, Si, Ge or As, so no metal's line was checked, and none was measured at a lone defect in a bulk crystal. They are of the same bond at a surface, at an interface or in a film, where its strain, screening and charge differ. Our shift was too large in 13 of the 14 where our defect was charged (mostly O–H), and too small in 15 of the 22 where it was neutral. On 6 shifts between two forms of a guest, mostly in heavily doped or implanted samples, r²SCAN's mean miss was 2.55 eV (89%), with every sign right. Most of that miss is from two shifts in SiO₂ between forms of opposite charge, which it made about 2.5 times too large.", "known_error": "In our tests in r²SCAN, a cell about twice as large moved 35 shifts at 16 charged defects by a mean 0.02 eV (1.5% of their mean size) and at most 0.08, and 12 shifts at 6 neutral ones by a mean 0.04 eV (6%) and at most 0.15, at a deep defect in silicon. A cutoff of 600 eV with harder PAW files for the light elements moved 20 shifts by a mean 0.01 eV (0.7%). Like atoms' core levels in the perfect cells differ by up to 0.04 eV, and mostly by under 0.01, so a shift of under 0.1 eV means little. Searching 61 defects again, with three times the random moves, found a lower state at 7 of their 183 stable charges (4%).", "notes": ["H has no core level.", "With one k-point, atoms that should be alike beside a deep defect in silicon can differ in their places and shifts, and the most shifted of them is the one given. This host has shown the same error.", "In our tests on a few gas molecules, the frozen core of this PAW file for P made P 2p shifts about 8% larger than all-electron ΔSCF's in PySCF."], "lines": [{"line": "Te 3d", "atom": "Te1", "which": "the defect's own Te", "neighbours_in_r²SCAN": "4 Ga at 2.61 to 3.03 Å", "Bader_charge_in_r²SCAN_e": -0.48, "against": "the line of Te_P(+1) in the same crystal", "shift_eV": {"r²SCAN": -0.67, "HSE06": -0.68, "PBEsol": -0.63}, "agreement_between_methods": "The three methods agree on the sign. They span 0.05 eV, or 8% of their mean size.", "parts_in_r²SCAN_eV": {"initial_state": -0.69, "screening": 0.02}, "alignment_and_images_included_in_r²SCAN_eV": -0.21, "reference_sites_in_r²SCAN": [{"neighbours": "4 Ga at 2.64 Å", "Bader_charge_e": -0.48}]}, {"line": "Ga 2p", "atom": "Ga3", "which": "the Ga whose bonds the defect changes most, or one of several such, which is on or near a site of its own, 1.6 Å from the nearest part of the defect", "neighbours_in_r²SCAN": "1 H at 1.62 Å, 3 P at 2.34 Å and 1 Te at 3.03 Å", "Bader_charge_in_r²SCAN_e": 0.84, "against": "the line of Ga in the perfect crystal", "shift_eV": {"r²SCAN": -0.46, "HSE06": -0.47, "PBEsol": -0.43}, "agreement_between_methods": "The three methods agree on the sign. They span 0.04 eV, or 9% of their mean size.", "parts_in_r²SCAN_eV": {"initial_state": -0.42, "screening": -0.04}, "alignment_and_images_included_in_r²SCAN_eV": 0.04, "reference_sites_in_r²SCAN": [{"neighbours": "4 P at 2.36 Å", "Bader_charge_e": 0.8}]}, {"line": "P 2p", "atom": "P14", "which": "of the P at and around the defect, the one with the largest initial-state shift, which is on or near a site of its own, 2.9 Å from the nearest part of the defect", "neighbours_in_r²SCAN": "4 Ga at 2.34 to 2.36 Å", "Bader_charge_in_r²SCAN_e": -0.8, "against": "the line of P in the perfect crystal", "shift_eV": {"r²SCAN": -0.18, "HSE06": -0.18, "PBEsol": -0.16}, "agreement_between_methods": "The three methods agree on the sign. They span 0.02 eV, or 12% of their mean size.", "parts_in_r²SCAN_eV": {"initial_state": -0.17, "screening": -0.01}, "alignment_and_images_included_in_r²SCAN_eV": 0.04, "reference_sites_in_r²SCAN": [{"neighbours": "4 Ga at 2.36 Å", "Bader_charge_e": -0.8}]}], "structure_in_r²SCAN": {"shape": "One Te lies on a 4-fold site of P, with 4 Ga at 2.61 to 3.03 Å. One H lies between the sites, with 1 Ga at 1.62 Å. Those two atoms are 4.65 Å apart.", "largest_force_eV_per_Å": 0.02, "triplet_above_the_closed_shell_at_this_structure_and_k_point_eV": 2.16, "references": {"Te_P(+1)": "One Te lies on a 4-fold site of P, with 4 Ga at 2.64 Å."}, "primitive_cell_Å": ["2.7260 -2.7260 0.0000", "-2.7260 0.0000 -2.7260", "2.7260 2.7260 0.0000"], "supercell_matrix": [[-3, -6, -3], [-3, 0, 3], [-3, 0, -3]], "nearest_image_Å": 16.4}, "run_times": ["r²SCAN relaxation in VASP, with core levels and a triplet's single point, 2 runs (216 to 217 atoms): 689 to 816 s each on 16 vCPUs (AMD EPYC).", "r²SCAN relaxation of the perfect cell in VASP, with core levels (216 atoms): 505 s on 16 vCPUs (AMD EPYC).", "r²SCAN single point in VASP, and its Bader charges in critic2, 3 runs (216 to 217 atoms): 547 to 923 s each on 16 vCPUs (AMD EPYC).", "r²SCAN single points without a core hole and with each, in VASP, from a semilocal warm-up, 5 runs (216 to 217 atoms): 791 to 1,523 s each on 16 vCPUs (AMD EPYC, Intel Xeon).", "HSE06 single point without a core hole, in VASP, from a semilocal warm-up, 5 runs (216 to 217 atoms): 1,711 to 2,144 s each on 16 vCPUs (AMD EPYC).", "HSE06 single point with a core hole, in VASP, from a semilocal warm-up, 6 runs (216 to 217 atoms): 1,701 to 2,580 s each on 16 vCPUs (AMD EPYC, Intel Xeon).", "PBEsol single points without a core hole and with each, in VASP, from a semilocal warm-up, 5 runs (216 to 217 atoms): 366 to 746 s each on 16 vCPUs (AMD EPYC).", "PBEsol single point without a core hole, in VASP, from a semilocal warm-up (216 atoms): 176 s on 16 vCPUs (Intel Xeon)."]}